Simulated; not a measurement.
{"formula": "Ba2Mg3Zn", "space_group": "R-3m", "property": "magnetic moments under pressure", "method": {"name": "r²SCAN, from cells of slightly less and more volume with the shape and atoms relaxed, at 0 K", "program": "dft", "known_error": "In our tests of r²SCAN on three strongly magnetic metals, the net moment's fall with pressure was within 12% of the measured one in two of them, but three times too small in YFe₂, and in 29 crystals whose d ln m/d ln V was 1 or more, another meta-GGA found no magnetic order in half, and typically differed by a factor of two in the rest."}, "caution": "The crystal's structure or ground state is in some doubt; see the notes after the results.", "structure": {"cell": {"a": 6.417, "c": 15.988}, "sites": [["Ba", "6c", 0, 0, 0.3726], ["Mg", "9d", 0.5, 0, 0.5], ["Zn", "3a", 0, 0, 0]], "relaxed_in": "r²SCAN", "starting_structure": "a calculated one from the Alexandria database"}, "values": {"log_moment_slope_with_log_volume": -3.88, "hydrostatic_bulk_modulus_GPa": 24.2}, "ground_state": {"method": "r²SCAN", "program": "dft", "energy_above_hull_meV_per_atom": 59, "magnetic_order": "ferromagnetic", "kind_of_order_is_decided_in_this_method": false}, "notes_on_the_results": {"notes": ["With 2% less and more volume (steps of 0.02 in ln V), and the shape and atoms relaxed, in the same magnetic order, the pressure changes by +0.50 and −0.47 GPa, which is a bulk modulus of 24.2 GPa. Each 1% of volume changes a by 0.31% and c by 0.37%.", "The integral of the spin density's size, which is 0.08 μB per atom, changes by +8.26% when squeezed and by −7.27% when stretched, so d ln m/d ln V is −3.88. The net moment changes by +0.038 and −0.033 μB per formula unit.", "The remaining notes are on the crystal's structure and ground state.", "The magnetic order is undecided, since the lowest states are too close to rank with confidence. DFT often gives a metal weak moments that the real one lacks, so this one's may not be real."]}, "run_times": {"this_property": ["r²SCAN relaxation in a fixed cell, 7 runs (6 atoms, 8×8×8 k-mesh, spin-polarised): from 9 s (1 step) to 27 s (3 steps) on 16 vCPUs, summing to 1.7 min."]}}